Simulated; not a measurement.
{"material": "amorphous Al₅₀Y₅₀ oxide", "nominal_atomic_percent": {"Al": 20.0, "O": 60.0, "Y": 20.0}, "how_its_cells_were_made": "The learned potential PET-MAD-S 1.6 cooled 6 melts of about 100 atoms (starting temperature 3400 to 4000 K) at 74 to 88 K/ps, with its pressure corrected to DFT's, to 45% of their starting temperature, and then to 300 K in a few ps. VASP, in r²SCAN+rVV10 without spin, then relaxed each glass's atoms and volume at 0 K. Springs kept the hot anions from pairing. So fast a quench leaves more disorder than a real glass has, and the composition may really crystallise or unmix.", "cell": "Number 6 of 6. One cell's values scatter about the glass's.", "atoms_in_the_cell": {"Al": 20, "O": 60, "Y": 20}, "structure": {"method": "A learned potential's quench, last relaxed in r²SCAN+rVV10 by our DFT code.", "cubic_cell_side_angstrom": 10.868, "positions_angstrom": {"Al": [[2.53, 9.87, 8.87], [1.45, 8.78, 6.68], [10.53, 3.62, 1.2], [2.77, 4.12, 8.39], [0.08, 3.14, 9.13], [10.81, 8.11, 0.9], [2.0, 1.97, 10.48], [2.34, 10.41, 0.81], [4.67, 10.13, 7.29], [9.66, 5.89, 9.33], [8.12, 5.21, 0.67], [1.53, 7.01, 9.39], [9.86, 3.15, 4.06], [10.85, 0.2, 4.91], [6.09, 6.46, 2.07], [3.28, 2.02, 2.52], [0.56, 5.51, 2.73], [8.26, 9.86, 0.07], [3.18, 0.11, 4.95], [9.53, 7.69, 6.29]], "O": [[1.56, 7.16, 7.66], [4.5, 4.12, 8.24], [6.98, 0.1, 0.61], [2.08, 0.25, 10.07], [4.88, 1.48, 1.95], [1.55, 10.19, 5.3], [7.23, 4.09, 7.37], [5.85, 8.16, 1.76], [8.13, 3.26, 4.48], [9.57, 0.16, 10.65], [8.76, 9.13, 6.78], [1.52, 5.65, 4.15], [5.29, 5.75, 0.64], [10.1, 4.39, 2.85], [7.22, 1.21, 6.87], [7.12, 3.76, 0.77], [9.83, 0.66, 6.25], [6.02, 9.29, 6.65], [2.59, 4.75, 6.71], [2.59, 5.56, 9.53], [3.01, 6.97, 1.83], [9.59, 2.1, 8.75], [7.08, 9.02, 3.94], [0.06, 7.17, 2.4], [8.01, 9.32, 9.34], [4.32, 10.51, 8.96], [10.4, 3.77, 5.65], [5.89, 6.58, 6.49], [10.84, 7.11, 10.26], [2.46, 8.41, 9.94], [3.7, 3.75, 2.68], [4.01, 10.01, 0.9], [5.43, 3.58, 5.09], [3.95, 9.63, 4.01], [3.4, 7.09, 5.21], [9.38, 2.27, 1.65], [10.76, 4.74, 8.48], [5.66, 5.97, 3.71], [5.25, 7.23, 9.09], [7.9, 6.01, 9.88], [1.04, 9.43, 1.43], [9.33, 6.74, 7.76], [3.52, 2.81, 10.74], [0.3, 7.85, 5.63], [9.64, 4.61, 0.01], [6.33, 2.31, 9.45], [8.72, 6.73, 5.06], [1.17, 4.61, 1.37], [3.21, 9.05, 7.23], [10.77, 1.62, 3.84], [7.85, 6.26, 2.02], [9.86, 10.02, 3.83], [9.21, 8.84, 1.16], [6.78, 0.84, 3.77], [1.77, 2.72, 8.72], [2.01, 1.19, 1.5], [0.4, 2.6, 10.79], [0.88, 9.8, 8.04], [2.91, 1.54, 4.11], [4.21, 0.63, 6.32]], "Y": [[3.87, 6.67, 7.48], [2.13, 7.93, 3.57], [8.83, 7.98, 3.23], [5.51, 2.46, 7.0], [5.39, 8.0, 4.86], [3.25, 4.87, 0.88], [10.44, 0.41, 1.96], [8.25, 2.01, 10.65], [6.14, 4.56, 9.55], [8.83, 2.69, 6.8], [0.6, 5.52, 6.27], [5.7, 10.28, 2.51], [3.66, 4.86, 4.56], [7.15, 5.14, 5.42], [4.38, 7.9, 0.16], [9.7, 10.56, 8.31], [4.99, 1.04, 10.59], [7.16, 7.79, 8.11], [7.75, 10.6, 5.39], [6.35, 2.77, 3.13]]}}, "density": {"method": "The volume that VASP's r²SCAN+rVV10 gave after the learned potential's quench.", "known_error": "It was 4% from the measured density (root mean square) in 45 oxide glasses and dense films.", "g_per_cm3": 4.24}, "thermal_conductivity": {"method": "Calculated by the harmonic theory of Allen and Feldman, in r²SCAN+rVV10 without spin, by our plane-wave PAW DFT code. That relaxed the cell's atoms again at its volume, to 0.003 eV/Å, and found its force constants by perturbation theory, at 500 eV and Γ. They were interpolated to 4×4×4 wavevectors, with the long-ranged forces of the Born charges. A mode's diffusivity sums its couplings to the others by the heat flux, and we gave that sum's delta function a Gaussian's standard deviation of 1.2 meV, which is four spacings of the lower half of the modes. The modes have Bose–Einstein statistics, and the structure is frozen at every temperature. Anharmonicity, the long free paths of sound waves, any electrons' heat and a film's interfaces are left out.", "known_error": "It usually reads low, and it failed its check on films. For about 55 bulk oxide glasses at room temperature, it gave a median 0.8 of the measured value, and 0.65 to 1.1 for eight in ten. About a quarter of those were measured as diffusivities, which we multiplied by our own heat capacities. For 19 oxide and nitride films the median was 0.8 too, but that range was 0.5 to 1.6, and it predicted the changes between one laboratory's films no better than assuming none. In–Zn and In–Ga–Zn oxides read 0.45 to 0.75, and no oxide of Hf or Zr could be checked. Other temperatures are nearly unchecked, and the cold values can be much lower still, as Si₃N₄'s was at 100 K.", "at_300_k_w_per_m_k": 0.956, "along_x_y_and_z_at_300_k_w_per_m_k": [0.914, 0.957, 0.997], "by_temperature_w_per_m_k": {"100 K": 0.455, "150 K": 0.649, "200 K": 0.787, "250 K": 0.886, "300 K": 0.956, "400 K": 1.04, "500 K": 1.09, "600 K": 1.12}}, "dielectric_response": {"method": "Perturbation theory in r²SCAN+rVV10 by our DFT code, on a shifted 2×2×2 mesh, with the ions' part from the harmonic modes at Γ. One soft mode can dominate that part in a cell.", "known_error": "These weren't themselves checked against measurements. In 356 oxide cells both constants were a median 2% above those of a method in VASP, whose static constant erred by about 25% against measured oxides. That one was 1.6 to 1.8 times too high for five of nine films with much La or Zr, and only 0.4 to 0.6 of the four highest measured constants, those of Nb₂O₅, SrTa₂O₆, LaLuO₃ and a bismuth borate.", "electronic_dielectric_constant": 3.36, "static_dielectric_constant": 13.8, "mean_born_charges_e": {"Al": 2.71, "O": -2.12, "Y": 3.65}}, "run_times": ["r²SCAN+rVV10 relaxation, perturbation theory with a field and Allen–Feldman sums in our DFT code (100 atoms): 350 s on 16 vCPUs (AMD EPYC)."]}